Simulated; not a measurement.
{"material": "amorphous SiO₂/largely crystalline HfO₂ with an oxide layer of 75% Li and 25% Mo", "family": "dipole layers between amorphous silica and largely crystalline hafnia", "design": {"dopant": "Mo", "codopant": "Li", "share": 75}, "added_cations_1e14_per_cm2": {"Li": 5.44, "Mo": 1.81}, "method": "Learned potentials made this structure. NEP89 quenched the two films, and PET-MAD relaxed them, and then, with every mass set to 25 u, melted the middle of the stack at 5000 K, held it at 3200 K for 4.5 ps, cooled it to 1400 K in 9 ps and then to 100 K, and relaxed it. r²SCAN at 500 eV (PAW, Γ point, dipole correction) then relaxed it for up to 12 steps, towards 0.12 eV/Å. Atoms tagged 0 stayed where the potentials put them, and those tagged 2 moved as one body. The undoped stacks' and crystalline oxides' values were calculated beforehand in the DFT code, with the same PAW files. A threshold shift is the vacuum step of a blank, which is the same stack with a layer of HfO₂, less this stack's.", "check_against_measurements": "This method missed its check: for six elements, differences between mean shifts were 0.32 V off, where 0.25 was allowed and predicting no change gives 0.44. That supports a large change's direction, and not its size. The other quantities are unchecked. No measured shift was compared for Li. No measured shift was compared for Mo.", "limits": "There is no silicon channel, gate metal or fixed charge, and the layer was put at the interface by hand. The potentials have no explicit long-range electrostatics. PET-MAD's energies favour large dipoles more than r²SCAN's do, so it probably exaggerates differences between layers. The slab's free faces can set its gap. The melt's height is fixed by an assumed volume for each oxide, which the added thickness mostly repeats.", "note": "This is one small glass. Its step scatters from glass to glass by 0.6 to 1.2 V, depending on the layer, so only the mean of many is a prediction. A state's shares are as the DFT code divides it among the atoms, and another division would give other shares.", "zero_of_the_shifts": "The blank only adds HfO₂ to HfO₂, which should shift nothing, yet its vacuum step lies 0.26 ± 0.05 V from that of the stack with no layer, for an unknown cause. So the zero of these shifts is unsure by about that much, and those from the blank were mostly more negative than the measured ones.", "threshold_shift_of_all_cells_V": {"mean": -0.818, "standard_error": 0.082, "cells": 128, "mean_from_the_stack_with_no_layer": -0.553}, "r2SCAN": {"vacuum_step_hafnia_less_silica_eV": -0.325, "slab_gap_eV": 2.675, "highest_filled_state_shares": {"Si": 0.0, "O": 0.95, "Hf": 0.04, "Mo": 0.0, "Li": 0.0}, "lowest_empty_state_shares": {"Si": 0.0, "O": 0.4, "Hf": 0.04, "Mo": 0.55, "Li": 0.01}, "threshold_shift_V": -1.203, "largest_force_left_eV_per_angstrom": 0.078, "dopants": {"Li": {"effective_coordination_number": 3.2, "oxygen_bond_angstrom": 1.996, "share_of_its_oxygens_on_Si": 0.42, "share_of_its_oxygens_on_Hf": 0.47}, "Mo": {"effective_coordination_number": 3.89, "oxygen_bond_angstrom": 1.767, "share_of_its_oxygens_on_Si": 0.0, "share_of_its_oxygens_on_Hf": 0.5}}, "Si_O_Si_bridges": 44, "oxygens_on_one_Si": 8, "O_O_bonds": 0}, "structure_from_the_learned_potentials": {"cell_angstrom": [10.5, 10.5, 28.0], "elements": "Si O O O O O O O O O Si O Si O O Si Si Si O O O O Si O O O O O Si O O Si O O O Si Si O O O O O O O O Si O Si O O Si Si Si O Si Si Si Si O O Si O O Si O O O Si O O Si O O O Hf Hf Hf O O Hf Hf O O O O Hf O O O Hf O O Hf O O O Hf O O Hf Hf Hf O Hf O O O O Hf O Hf O O O Hf Hf O O O O Hf O Hf O Hf O O O O Hf O O O O O O O Hf O O O O Hf Hf Mo Li Li O O O O Mo Li Li O O O O O Li Li", "tags": "10111111100010110000100100100100111111000100100010111111100011001100011121121111111122221112121212122121122122222111212221212212122211211121122211111111111111111", "positions_angstrom": [[6.557, 4.205, 11.672], [1.604, 3.578, 8.478], [8.815, 1.485, 9.809], [1.463, 2.708, 10.881], [8.429, 6.547, 9.536], [8.016, 9.549, 9.494], [7.3, 0.319, 11.666], [5.68, 4.807, 10.437], [5.44, 9.588, 10.405], [5.848, 6.997, 8.841], [1.526, 3.075, 6.945], [8.261, 9.441, 5.213], [8.413, 8.452, 12.953], [1.726, 1.472, 6.879], [10.045, 6.35, 11.604], [0.319, 7.788, 11.421], [8.939, 3.014, 5.86], [4.393, 4.19, 6.887], [9.164, 0.213, 7.337], [5.529, 4.785, 5.828], [3.541, 0.926, 10.339], [5.599, 0.946, 6.042], [9.341, 0.075, 5.719], [9.964, 8.804, 12.38], [7.541, 5.536, 7.398], [2.897, 3.779, 6.281], [6.251, 2.883, 15.61], [0.413, 10.182, 5.457], [8.28, 0.438, 8.657], [1.822, 7.544, 11.902], [4.138, 5.215, 8.119], [7.196, 8.347, 5.846], [9.998, 4.35, 9.91], [7.423, 8.257, 11.678], [1.05, 0.327, 9.84], [8.167, 1.683, 11.324], [1.409, 9.358, 9.289], [6.052, 4.257, 13.199], [1.435, 9.415, 7.697], [3.192, 10.084, 5.809], [8.231, 4.339, 5.156], [7.989, 9.376, 14.177], [5.116, 2.912, 7.582], [6.744, 0.899, 8.372], [0.972, 6.458, 14.488], [7.1, 5.345, 5.838], [7.702, 2.66, 6.883], [7.386, 6.855, 8.342], [2.912, 8.984, 9.765], [7.171, 6.848, 5.158], [1.101, 3.972, 9.954], [4.858, 5.855, 9.471], [1.952, 1.145, 10.944], [6.811, 2.659, 11.233], [4.119, 10.041, 9.613], [9.09, 5.511, 10.569], [7.003, 9.508, 10.761], [1.708, 10.411, 6.441], [7.702, 8.119, 7.375], [9.097, 1.572, 5.068], [5.483, 4.044, 14.754], [4.445, 0.566, 13.093], [4.488, 10.1, 8.038], [6.295, 1.896, 7.18], [0.357, 8.271, 9.875], [1.608, 0.735, 12.411], [5.653, 8.899, 5.863], [4.717, 10.113, 6.429], [10.487, 3.394, 6.371], [1.823, 5.24, 10.605], [2.735, 6.214, 11.566], [3.898, 6.598, 10.508], [4.768, 5.943, 22.932], [1.146, 5.916, 19.198], [4.994, 5.762, 17.555], [6.206, 9.446, 21.405], [9.932, 5.458, 14.02], [8.972, 9.605, 18.852], [4.295, 7.627, 17.39], [0.014, 9.046, 17.656], [2.718, 7.623, 18.822], [0.738, 3.916, 14.045], [6.386, 2.236, 19.182], [9.298, 7.338, 17.75], [2.326, 5.945, 22.881], [0.956, 2.445, 21.4], [10.018, 9.445, 22.932], [5.092, 0.696, 21.114], [6.914, 8.172, 16.965], [7.715, 0.686, 18.88], [9.208, 2.029, 18.324], [10.34, 7.695, 21.117], [5.197, 9.476, 17.462], [5.093, 7.694, 21.118], [1.508, 7.825, 17.258], [10.342, 4.196, 21.116], [8.428, 7.723, 15.692], [2.326, 2.446, 22.873], [2.347, 9.368, 14.445], [8.872, 4.194, 22.509], [6.209, 2.445, 21.41], [5.476, 2.256, 17.355], [10.018, 5.945, 22.932], [7.685, 7.774, 18.832], [1.241, 9.439, 19.312], [5.092, 4.194, 21.118], [2.367, 0.693, 20.918], [9.114, 1.989, 12.541], [0.957, 5.946, 21.406], [2.326, 9.449, 22.878], [3.62, 4.193, 22.506], [7.577, 2.448, 22.888], [7.62, 4.191, 20.925], [4.997, 9.647, 15.508], [2.37, 4.405, 18.61], [2.396, 4.868, 14.701], [7.619, 0.7, 20.925], [1.656, 2.439, 19.132], [7.619, 7.695, 20.924], [4.767, 9.444, 22.929], [3.62, 0.693, 22.503], [3.739, 9.432, 18.985], [6.206, 5.944, 21.408], [3.693, 5.895, 19.181], [3.621, 7.693, 22.507], [7.576, 9.448, 22.878], [6.43, 9.433, 19.266], [2.37, 4.197, 20.919], [5.627, 5.396, 15.666], [8.871, 7.694, 22.508], [10.02, 2.444, 22.929], [10.34, 0.694, 21.114], [8.031, 4.912, 11.634], [2.746, 5.294, 16.697], [4.767, 2.442, 22.932], [4.367, 3.781, 17.984], [0.99, 0.552, 17.303], [2.483, 0.552, 18.84], [7.577, 5.946, 22.88], [0.708, 3.762, 17.088], [3.93, 3.598, 14.682], [2.369, 7.695, 20.923], [0.957, 9.445, 21.404], [8.872, 0.694, 22.508], [4.058, 9.596, 13.956], [8.413, 0.859, 14.143], [1.463, 8.021, 15.362], [9.127, 5.76, 15.74], [8.497, 7.005, 13.691], [3.142, 5.539, 12.942], [6.672, 0.527, 17.209], [0.0, 2.14, 17.114], [0.946, 9.917, 13.397], [5.291, 1.281, 11.664], [9.722, 1.86, 15.62], [9.988, 8.927, 15.757], [4.002, 0.919, 17.512], [4.584, 8.261, 13.031], [6.463, 6.172, 18.959], [0.468, 2.314, 12.898], [0.124, 6.001, 17.36]]}, "structure_after_r2SCAN": {"cell_angstrom": [10.5, 10.5, 28.0], "elements": "Si O O O O O O O O O Si O Si O O Si Si Si O O O O Si O O O O O Si O O Si O O O Si Si O O O O O O O O Si O Si O O Si Si Si O Si Si Si Si O O Si O O Si O O O Si O O Si O O O Hf Hf Hf O O Hf Hf O O O O Hf O O O Hf O O Hf O O O Hf O O Hf Hf Hf O Hf O O O O Hf O Hf O O O Hf Hf O O O O Hf O Hf O Hf O O O O Hf O O O O O O O Hf O O O O Hf Hf Mo Li Li O O O O Mo Li Li O O O O O Li Li", "tags": "10111111100010110000100100100100111111000100100010111111100011001100011121121111111122221112121212122121122122222111212221212212122211211121122211111111111111111", "positions_angstrom": [[6.586, 4.15, 11.552], [1.604, 3.578, 8.478], [8.844, 1.466, 9.801], [1.45, 2.665, 10.876], [8.458, 6.55, 9.505], [8.016, 9.544, 9.48], [7.354, 0.278, 11.679], [5.71, 4.754, 10.329], [5.456, 9.62, 10.4], [5.848, 6.997, 8.841], [1.526, 3.075, 6.945], [8.261, 9.441, 5.213], [8.445, 8.357, 12.882], [1.726, 1.472, 6.879], [10.095, 6.288, 11.54], [0.359, 7.733, 11.392], [8.939, 3.014, 5.86], [4.393, 4.19, 6.887], [9.164, 0.213, 7.337], [5.529, 4.785, 5.828], [3.523, 0.916, 10.327], [5.599, 0.946, 6.042], [9.341, 0.075, 5.719], [9.978, 8.754, 12.31], [7.541, 5.536, 7.398], [2.897, 3.779, 6.281], [6.415, 2.69, 15.337], [0.413, 10.182, 5.457], [8.28, 0.438, 8.657], [1.853, 7.492, 11.897], [4.138, 5.215, 8.119], [7.196, 8.347, 5.846], [10.028, 4.33, 9.848], [7.419, 8.204, 11.63], [1.044, 0.295, 9.833], [8.184, 1.657, 11.311], [1.422, 9.333, 9.285], [6.065, 4.203, 13.056], [1.435, 9.415, 7.697], [3.192, 10.084, 5.809], [8.231, 4.339, 5.156], [8.018, 9.236, 14.134], [5.116, 2.912, 7.582], [6.744, 0.899, 8.372], [1.024, 6.271, 14.376], [7.1, 5.345, 5.838], [7.702, 2.66, 6.883], [7.386, 6.855, 8.342], [2.927, 8.968, 9.764], [7.171, 6.848, 5.158], [1.12, 3.942, 9.959], [4.87, 5.842, 9.451], [1.937, 1.104, 10.946], [6.82, 2.598, 11.127], [4.122, 10.038, 9.613], [9.121, 5.486, 10.507], [7.017, 9.49, 10.756], [1.708, 10.411, 6.441], [7.702, 8.119, 7.375], [9.097, 1.572, 5.068], [5.588, 3.903, 14.611], [4.466, 0.508, 13.007], [4.488, 10.1, 8.038], [6.295, 1.896, 7.18], [0.397, 8.214, 9.845], [1.58, 0.658, 12.402], [5.653, 8.899, 5.863], [4.717, 10.113, 6.429], [10.487, 3.394, 6.371], [1.867, 5.188, 10.617], [2.781, 6.176, 11.565], [3.924, 6.576, 10.496], [5.013, 5.806, 22.713], [1.381, 5.79, 18.984], [5.248, 5.648, 17.422], [6.452, 9.309, 21.186], [9.99, 5.265, 13.892], [9.196, 9.492, 18.588], [4.51, 7.482, 17.202], [0.248, 8.94, 17.394], [2.918, 7.472, 18.594], [0.813, 3.746, 13.948], [6.615, 2.113, 18.955], [9.521, 7.224, 17.525], [2.572, 5.808, 22.662], [1.202, 2.308, 21.181], [10.264, 9.308, 22.713], [5.337, 0.559, 20.895], [7.086, 8.007, 16.803], [7.949, 0.572, 18.662], [9.477, 1.94, 18.279], [10.586, 7.558, 20.898], [5.404, 9.335, 17.281], [5.338, 7.557, 20.9], [1.718, 7.703, 17.023], [10.588, 4.059, 20.897], [8.6, 7.576, 15.546], [2.572, 2.308, 22.654], [2.422, 9.287, 14.353], [9.118, 4.057, 22.29], [6.455, 2.308, 21.191], [5.687, 2.122, 17.142], [10.264, 5.808, 22.713], [7.931, 7.666, 18.644], [1.454, 9.298, 19.086], [5.337, 4.057, 20.899], [2.613, 0.556, 20.699], [9.091, 2.029, 12.538], [1.203, 5.809, 21.187], [2.572, 9.312, 22.66], [3.865, 4.056, 22.287], [7.822, 2.311, 22.669], [7.865, 4.053, 20.706], [5.131, 9.504, 15.333], [2.607, 4.268, 18.408], [2.467, 4.706, 14.613], [7.865, 0.563, 20.706], [1.834, 2.295, 18.891], [7.864, 7.558, 20.705], [5.012, 9.307, 22.71], [3.866, 0.556, 22.284], [3.948, 9.288, 18.773], [6.452, 5.807, 21.189], [3.926, 5.759, 18.999], [3.866, 7.556, 22.288], [7.822, 9.311, 22.66], [6.663, 9.314, 19.059], [2.615, 4.06, 20.7], [5.837, 5.216, 15.543], [9.117, 7.557, 22.289], [10.266, 2.306, 22.71], [10.586, 0.557, 20.895], [8.06, 4.849, 11.534], [2.926, 5.191, 16.547], [5.013, 2.305, 22.713], [4.583, 3.648, 17.78], [1.217, 0.427, 17.085], [2.699, 0.404, 18.63], [7.822, 5.809, 22.662], [0.918, 3.661, 16.88], [4.033, 3.463, 14.586], [2.615, 7.558, 20.704], [1.202, 9.308, 21.185], [9.118, 0.557, 22.289], [4.116, 9.507, 13.834], [8.263, 0.834, 14.239], [1.582, 7.84, 15.146], [9.181, 5.564, 15.598], [8.597, 6.885, 13.56], [3.237, 5.47, 12.907], [6.906, 0.401, 16.985], [0.225, 2.03, 17.022], [0.882, 9.902, 13.521], [5.296, 1.268, 11.602], [9.85, 1.713, 15.584], [10.183, 8.799, 15.505], [4.234, 0.794, 17.34], [4.578, 8.186, 12.851], [6.722, 6.043, 18.794], [0.453, 2.191, 12.898], [0.284, 5.816, 17.217]]}, "run_times": ["melt and quench of 2 cells with the learned potential PET-MAD, 64 runs (161 atoms): 2,026 to 5,312 s each on 4 vCPUs (AMD EPYC, Intel Xeon).", "r²SCAN relaxation, 128 runs (161 atoms): 101 to 1,311 s each on 16 vCPUs (AMD EPYC, Intel Xeon).", "HSE06 single point, 4 runs (161 atoms): 416 to 1,036 s each on 16 vCPUs (AMD EPYC, Intel Xeon)."]}